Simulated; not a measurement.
{"formula": "BaCa2Cu2Ge2", "space_group": "R-3m", "property": "orbital make-up of the electronic states", "method": {"name": "r²SCAN, with Löwdin's projections of the states", "program": "our DFT code", "known_error": "In our tests on 61 crystals, our DFT code and VASP agreed within 0.05 eV on a centre and 1 point on a share nine times in ten, but another choice of orbitals often changes a share by 10 to 60% of itself, and typically moves a centre by 0.1 eV, or by 0.3 for an early metal's d and 0.7 for a metal's p."}, "notes": ["Our DFT code projects the states on free atoms' orbitals, made orthogonal by Löwdin's method, and our own script averages over energy, so counts and shares are approximate.", "A shell's centre is the mean energy of the middle 80% of its filled states, over all its element's atoms, and its marks are the means around their 10% and 90% points. Its count includes its share of the bonds, so a formally empty shell has one too.", "Energies are from the Fermi level, and states are counted down to −12 eV, or −17 for Ba 5p, Ge 4s and Ge 4p. A shell may have gaps between its marks, so its centre is a mean and needn't be a level. Weight in a distant band can pull a mark far out, and the centre too.", "Densities of states are of both spins, and are converged to about 5%, except beside narrow peaks and in dips. Those at the Fermi level are averaged over about 0.1 eV, so beside a steep edge they take in its tail.", "The rest of the states lies in shells that aren't named, such as most elements' outer s, or in no orbital, as between the atoms. Most metals' empty p shells aren't projected on, so their neighbours' counts and shares take in part of that weight.", "The empty d shells of Ba and Ca are projected on for the shares, and not for the counts.", "The d shells of Ba and Ca are wide enough to take in part of the neighbours' states, so their weight at the Fermi level can be too high.", "These states are calculated without spin–orbit coupling, which would split Ba 5p."], "values": {"filled_shells": {"Ba 5p": {"electrons_per_atom": 6.0, "centre_eV": -13.8, "lower_mark_eV": -14.0, "upper_mark_eV": -13.5}, "Cu 3d": {"electrons_per_atom": 9.8, "centre_eV": -2.83, "lower_mark_eV": -3.3, "upper_mark_eV": -2.2}, "Ge 4s": {"electrons_per_atom": 1.7, "centre_eV": -8.24, "lower_mark_eV": -8.8, "upper_mark_eV": -5.0}, "Ge 4p": {"electrons_per_atom": 4.1, "centre_eV": -1.9, "lower_mark_eV": -4.0, "upper_mark_eV": -0.6}}, "states_at_the_fermi_level_per_eV_per_atom": 0.23, "mean_states_per_eV_per_atom_in_ranges_from_the_fermi_level": {"−1.5 to 0 eV": 0.6, "−0.3 to 0 eV": 0.24, "0 to 0.3 eV": 0.27, "0 to 1.5 eV": 0.35}, "shares_at_the_fermi_level_percent": {"Ca 3d": 34, "Ge 4p": 25, "Ba 5d": 18, "Cu 3d": 8, "the rest": 14}, "states_at_the_fermi_level_per_eV_per_atom_of_its_element": {"Ba 5d": 0.29, "Ca 3d": 0.28, "Cu 3d": 0.064, "Ge 4s": 0.003, "Ge 4p": 0.2}}, "structure": {"cell": {"a": 4.502, "c": 29.456}, "sites": [["Ba", "3a", 0, 0, 0], ["Ca", "6c", 0, 0, 0.1277], ["Cu", "6c", 0, 0, 0.4139], ["Ge", "6c", 0, 0, 0.2506]], "relaxed_in": "r²SCAN", "starting_structure": "a calculated one from the Alexandria database"}, "ground_state": {"method": "r²SCAN", "program": "our DFT code", "energy_above_hull_meV_per_atom": 60, "magnetic_order": "none"}, "notes_on_the_results": {"notes": ["Within 1.5 eV of the Fermi level the density of states, per eV and atom and averaged over about 0.1 eV, is highest (1.25) at −0.80 eV. It stays above half of that from −1.43 to −0.63 eV. Within 1.5 eV of the Fermi level it is lowest (0.17) at +0.70 eV."]}, "run_times": {"this_property": ["Our DFT code, r²SCAN single point with density of states, 2 runs (7 atoms, 9×9×9 k-mesh, 17×17×17 k-mesh for the density of states): 30 to 31 s each on 16 vCPUs (AMD EPYC).", "Of these, the runs added for the analysis of the shells (methods run: r²SCAN) used 8.3 vCPU-minutes.", "Of these, the runs added for the analysis of the Fermi level (methods run: r²SCAN) used 8.0 vCPU-minutes.", "A calculation may also rest on runs that weren't added for it."]}}